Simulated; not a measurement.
{"fragment": "CH3C(O)CC(CH3)O", "formula": "C5H6O2", "face": "Ir(111)", "about": "Part of a network of reactions for the thermal atomic layer deposition of Ir on itself. The slab was cut from the crystal at rev-vdW-DF2's lattice (a = 3.859 Å), and is 11.1 Å thick, with its lowest 67% of atoms held. In rev-vdW-DF2's tests of this slab with Cl, CO and an adatom, a finer k-mesh than the energies' moved an energy of adsorption by up to 0.02 eV (1.0%), a wider cell (where the site was the same) by 0.05 eV (2.3%), and more held layers by 0.06 eV (2.9%), where the percentages are of those energies' mean size.", "method": "Plane-wave PAW DFT. rev-vdW-DF2 made the structures and vibrations, from starts that learned potentials proposed, and r²SCAN+rVV10, optB88-vdW and RPBE are single points on those structures. optB88-vdW is close kin to rev-vdW-DF2, so their agreement shows little, and RPBE has no dispersion, so it binds large fragments too weakly. A star marks what is adsorbed. Each fragment is alone in its cell on a clean face, where a film that grows is crowded and rough. Energies are electronic, with no zero-point energy unless they say so. The slab is Ir96, with its lowest 64 atoms held, in a cell of 1.03 nm² by 30 Å, with a dipole correction. Its k-mesh is 2×2 shifted for structures and 3×3 shifted for energies, which are extrapolated from a Gaussian smearing of 0.2 eV. Each energy had a search for lower electronic states. rev-vdW-DF2's also tested for a magnet, and the other methods have spin only where it found one. Free molecules and solids were relaxed in rev-vdW-DF2 too, in cells and meshes of their own, and each method has one cutoff for them and the slab. Atoms count as bonded within 1.22 times the sum of their covalent radii plus 0.1 Å, and hollows of different stacking aren't told apart. Wavenumbers are with the slab held still, so by the reduced mass the stretch of a bond to one of its atoms is too low, by up to about half where that atom is much the lighter.", "search": "The learned potential PET-MAD relaxed 64 starts, which were made by docking it at random sites. It then tried 32 changes to the lowest. Another learned potential relaxed 96 more starts. DFT relaxed 3 of the proposed structures.", "known_errors": ["Against 9 binding energies of H, O and small molecules on Ru, Rh and Ir, derived from measurements, the mean absolute error was 0.33 eV (29% of the mean size) in rev-vdW-DF2, 0.49 (43%) in r²SCAN+rVV10, 0.33 (29%) in optB88-vdW and 0.29 (25%) in RPBE. In rev-vdW-DF2, all of them were too strong. RPBE's error is mostly that of NH₃ and two alkanes, which it binds too weakly or not at all. In rev-vdW-DF2, 7 differences between them of over 0.2 eV (0.61 on average) were 25% off, and 100% had the right sign. So rev-vdW-DF2 missed our pass mark (0.2 eV and 25%, with differences under 50% off and 85% right in sign). Trends between faces are barely tested. No measured case had a halogen, a precursor or a large ligand, or was on Mo or a compound.", "A random 75 early fragments were searched again, about three times as hard and from another seed. In rev-vdW-DF2 that found a state over 0.1 eV lower (3% of a mean formation energy) in 6 of them, by at most 0.8 eV. The larger ones among them had had about 50 to 65 starts on PET-MAD, where later ones have 112."], "formation_energy_eV": {"reaction": "5 CH4(g) + 2 H2O(g) → CH3C(O)CC(CH3)O* + 9 H2(g)", "rev-vdW-DF2": 4.31, "r²SCAN+rVV10": 4.67, "optB88-vdW": 4.21, "RPBE": 6.55, "range": "2.34 eV, 47% of their mean size (0.46 eV without RPBE)", "signs": "agree"}, "in_rev-vdW-DF2": {"bonded": "O to 1 Ir (×2); C to 2 Ir", "bonds_to_the_slab_Å": {"O6–Ir(s)": [2.07], "C7–Ir(s)": [2.17, 2.17], "O13–Ir(s)": [2.07]}, "own_bonds_Å": {"C1–C5": 1.5, "C5–O6": 1.27, "C5–C7": 1.45, "C7–C8": 1.45, "C8–C9": 1.5, "C8–O13": 1.27}, "bader_charge_e": -0.53, "bader_charges_e": {"C1": 0.01, "C5": 0.78, "O6": -1.05, "C7": -0.25, "C8": 0.78, "C9": 0.01, "O13": -1.05}, "work_function_eV": {"clean": 5.75, "with_it": 4.38}, "d_band_centre_of_the_bonded_atoms_when_clean_eV": -2.13, "largest_move_of_a_slab_atom_Å": 0.12, "wavenumbers_cm-1": "52 67 111 123 147 168 177 252 266 277 305 431 495 523 551 605 631 816 961 984 989 1004 1005 1226 1291 1337 1342 1392 1414 1415 1428 1448 1454 2953 2956 3009 3009 3065 3067", "poses_and_their_eV_above_it_on_the_structures_mesh": [["O to 1 Ir (×2); C to 2 Ir", 0.0], ["O to 1 Ir (×2); C to 1 Ir", 0.34], ["C to 1 Ir; O to 1 Ir (×2); C to 2 Ir", 0.41]], "structure_Å": "C1 0.00 0.00 3.88; H2 -0.02 1.09 3.77; H3 0.99 -0.31 4.22; H4 -0.76 -0.26 4.64; C5 -0.38 -0.59 2.55; O6 -1.48 -0.17 2.08; C7 0.49 -1.48 1.80; C8 1.36 -2.36 2.56; C9 0.98 -2.94 3.89; H10 -0.01 -2.63 4.23; H11 1.00 -4.04 3.79; H12 1.74 -2.68 4.64; O13 2.47 -2.78 2.09; Ir(s) -1.62 -0.27 0.02; Ir(s) -0.20 -2.65 0.11; Ir(s) 1.19 -0.31 0.12; Ir(s) 2.60 -2.69 0.03"}, "run_times": ["a search for a fragment's poses with the learned potential PET-MAD (109 atoms): 637 s on 16 vCPUs (AMD EPYC).", "relaxations with a learned potential, and not DFT (109 atoms): 26 s on one shared H100.", "rev-vdW-DF2 relaxation of a slab, 4 runs (96 to 109 atoms): 58 to 334 s each on 16 vCPUs (AMD EPYC).", "rev-vdW-DF2 single point on a slab, with a search for lower electronic states, 3 runs (96 to 109 atoms): 37 to 456 s each on 16 vCPUs (AMD EPYC).", "r²SCAN+rVV10 single point on a slab, with a search for lower electronic states, 2 runs (96 to 109 atoms): 223 to 276 s each on 16 vCPUs (AMD EPYC).", "optB88-vdW single point on a slab, with a search for lower electronic states, 2 runs (96 to 109 atoms): 70 to 83 s each on 16 vCPUs (AMD EPYC).", "RPBE single point on a slab, with a search for lower electronic states, 2 runs (96 to 109 atoms): 52 to 71 s each on 16 vCPUs (AMD EPYC).", "rev-vdW-DF2 force constants of an adsorbate by finite differences in the DFT code, 3 runs (109 atoms): 492 to 955 s each on 16 vCPUs (AMD EPYC)."]}